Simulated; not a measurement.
{"formula": "YNi9In2", "space_group": "P4/mbm", "property": "orbital make-up of the electronic states", "method": {"name": "r²SCAN, with Löwdin's projections of the states", "program": "our DFT code", "known_error": "In our tests on 61 crystals, our DFT code and VASP agreed within 0.05 eV on a centre and 1 point on a share nine times in ten, but another choice of orbitals often changes a share by 10 to 60% of itself, and typically moves a centre by 0.1 eV, or by 0.3 for an early metal's d and 0.7 for a metal's p."}, "notes": ["Our DFT code projects the states on free atoms' orbitals, made orthogonal by Löwdin's method, and our own script averages over energy, so counts and shares are approximate.", "A shell's centre is the mean energy of the middle 80% of its filled states, over all its element's atoms, and its marks are the means around their 10% and 90% points. Its count includes its share of the bonds, so a formally empty shell has one too.", "Energies are from the Fermi level, and states are counted down to −12 eV, or −17 for Y 4d, In 5s and In 5p. A shell may have gaps between its marks, so its centre is a mean and needn't be a level. Weight in a distant band can pull a mark far out, and the centre too.", "Densities of states are of both spins, and are converged to about 5%, except beside narrow peaks and in dips. Those at the Fermi level are averaged over about 0.1 eV, so beside a steep edge they take in its tail.", "The rest of the states lies in shells that aren't named, such as most elements' outer s, or in no orbital, as between the atoms. Most metals' empty p shells aren't projected on, so their neighbours' counts and shares take in part of that weight.", "The d shell of Y is wide enough to take in part of the neighbours' states, so its weight in the filled states and at the Fermi level can be too high.", "These states are calculated without spin–orbit coupling, which would split In 5p.", "The remaining notes are on the crystal's structure and ground state.", "r²SCAN can give a metal moments that are too large, or that the real one lacks, and can choose the wrong order."], "structure": {"cell": {"a": 8.143, "c": 4.846}, "sites": [["Y", "2a", 0, 0, 0], ["Ni", "2c", 0, 0.5, 0.5], ["Ni", "8j", 0.0645, 0.2065, 0.5], ["Ni", "8k", 0.1762, 0.6762, 0.2522], ["In", "4g", 0.3752, 0.8752, 0]], "relaxed_in": "r²SCAN", "starting_structure": "a calculated one from the Materials Project"}, "values": {"filled_shells": {"Y 4d": {"electrons_per_atom": 2.3, "centre_eV": -2.78, "lower_mark_eV": -5.8, "upper_mark_eV": -0.8}, "Ni 3d": {"electrons_per_atom": 8.8, "centre_eV": -2.12, "lower_mark_eV": -3.8, "upper_mark_eV": -0.7}, "In 5s": {"electrons_per_atom": 1.2, "centre_eV": -6.8, "lower_mark_eV": -9.2, "upper_mark_eV": -2.4}, "In 5p": {"electrons_per_atom": 2.5, "centre_eV": -3.98, "lower_mark_eV": -7.1, "upper_mark_eV": -1.2}}, "states_at_the_fermi_level_per_eV_per_atom": 0.76, "mean_states_per_eV_per_atom_in_ranges_from_the_fermi_level": {"−1.5 to 0 eV": 1.62, "−0.3 to 0 eV": 0.74, "0 to 0.3 eV": 0.97, "0 to 1.5 eV": 0.61}, "shares_at_the_fermi_level_percent": {"Ni 3d": 79, "In 5p": 5, "Y 4d": 3, "In 5s": 1, "the rest": 10}, "states_at_the_fermi_level_per_eV_per_atom_of_its_element": {"Y 4d": 0.31, "Ni 3d": 0.8, "In 5s": 0.061, "In 5p": 0.25}}, "ground_state": {"method": "r²SCAN", "program": "our DFT code", "energy_above_hull_meV_per_atom": 4, "magnetic_order": "antiferromagnetic"}, "notes_on_the_results": {"notes": ["Within 1.5 eV of the Fermi level the density of states, per eV and atom and averaged over about 0.1 eV, is highest (2.43) at −1.10 eV. Within 1.5 eV of the Fermi level it is lowest (0.27) at the upper end of that range."]}, "run_times": {"this_property": ["Our DFT code, r²SCAN single point with density of states (48 atoms, 100 k-points, 448-point k-mesh for the density of states, spin-polarised): 12 min on 16 vCPUs (AMD EPYC)."]}}